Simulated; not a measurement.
{"material": "amorphous Y₅₃Lu₂₇Hf₂₀ oxide", "nominal_atomic_percent": {"Hf": 7.69, "Lu": 10.38, "O": 61.54, "Y": 20.38}, "how_its_cells_were_made": "The learned potential PET-MAD-S 1.6 cooled 6 melts of about 100 atoms (starting temperature 4200 to 4500 K) at 93 to 290 K/ps, with its pressure corrected to DFT's, to 45% of their starting temperature, and then to 300 K in a few ps. VASP, in r²SCAN+rVV10 without spin, then relaxed each glass's atoms and volume at 0 K. Springs kept the hot anions from pairing. So fast a quench leaves more disorder than a real glass has, and the composition may really crystallise or unmix.", "cell": "Number 1 of 6. One cell's values scatter about the glass's.", "atoms_in_the_cell": {"Hf": 8, "Lu": 10, "O": 61, "Y": 20}, "structure": {"method": "A learned potential's quench, last relaxed in r²SCAN+rVV10 by our DFT code.", "cubic_cell_side_angstrom": 11.144, "positions_angstrom": {"Hf": [[6.67, 9.78, 7.24], [3.36, 7.87, 9.7], [7.98, 3.89, 10.56], [5.31, 10.68, 4.37], [4.94, 0.29, 10.1], [4.18, 3.61, 10.04], [2.61, 5.78, 1.32], [7.85, 8.13, 4.42]], "Lu": [[1.82, 11.07, 9.62], [4.31, 5.11, 7.14], [3.12, 9.5, 6.85], [8.52, 3.43, 2.96], [6.1, 6.39, 10.38], [5.93, 8.81, 1.74], [8.23, 9.55, 10.41], [10.8, 5.65, 3.67], [5.47, 4.26, 1.9], [7.33, 0.86, 1.5]], "O": [[7.55, 8.58, 8.58], [4.92, 2.16, 0.13], [0.73, 4.73, 5.48], [5.16, 9.2, 5.97], [1.84, 9.17, 10.55], [9.64, 4.93, 1.97], [7.23, 9.92, 3.42], [6.43, 0.09, 8.63], [2.11, 9.14, 5.0], [3.29, 6.49, 5.92], [9.07, 1.34, 2.82], [1.92, 6.53, 10.61], [9.07, 0.2, 0.25], [3.76, 0.61, 5.05], [6.46, 0.42, 5.96], [4.34, 8.03, 0.38], [1.33, 4.86, 2.52], [1.75, 11.07, 7.3], [1.0, 10.33, 2.37], [6.02, 4.23, 9.5], [5.92, 3.7, 6.61], [10.42, 8.19, 7.63], [10.88, 10.48, 9.21], [2.42, 3.78, 0.12], [7.4, 2.9, 1.14], [8.24, 9.58, 5.97], [6.27, 10.55, 0.32], [4.27, 9.56, 3.0], [10.98, 7.24, 5.09], [8.74, 4.36, 7.4], [3.37, 0.0, 0.26], [9.81, 8.24, 10.99], [2.12, 8.07, 8.06], [7.2, 8.01, 0.33], [7.72, 6.88, 6.0], [9.3, 7.65, 3.1], [6.57, 4.07, 3.72], [4.03, 9.82, 9.01], [3.91, 2.97, 2.9], [6.19, 7.51, 3.55], [9.33, 0.97, 7.3], [2.94, 4.2, 8.49], [8.21, 2.45, 5.37], [3.46, 3.48, 5.81], [0.84, 1.29, 10.99], [9.97, 3.52, 10.55], [8.25, 5.88, 9.92], [0.43, 2.7, 8.28], [7.02, 5.36, 0.91], [7.92, 2.19, 9.53], [11.13, 5.91, 8.54], [9.43, 4.47, 4.6], [3.62, 1.57, 9.07], [0.97, 2.04, 5.52], [4.06, 5.78, 2.72], [4.67, 6.73, 8.73], [1.98, 7.52, 2.46], [6.07, 1.06, 3.31], [4.41, 5.23, 0.17], [10.63, 10.56, 4.77], [1.3, 1.79, 2.82]], "Y": [[2.67, 9.36, 1.38], [2.04, 3.54, 4.13], [1.58, 0.27, 4.47], [0.75, 4.31, 9.78], [3.82, 7.45, 4.07], [7.54, 4.76, 5.61], [10.56, 10.24, 7.05], [1.07, 6.59, 6.66], [2.34, 2.23, 7.27], [10.82, 0.72, 1.6], [8.5, 0.41, 4.77], [0.24, 8.72, 3.69], [2.79, 1.93, 1.22], [0.24, 8.03, 9.6], [10.01, 1.46, 9.54], [8.82, 6.67, 1.01], [7.29, 2.07, 7.49], [10.33, 3.21, 6.32], [8.92, 6.6, 7.97], [5.18, 2.58, 4.73]]}}, "density": {"method": "The volume that VASP's r²SCAN+rVV10 gave after the learned potential's quench.", "known_error": "It was 4% from the measured density (root mean square) in 45 oxide glasses and dense films.", "g_per_cm3": 7.12}, "thermal_conductivity": {"method": "Calculated by the harmonic theory of Allen and Feldman, in r²SCAN+rVV10 without spin, by our plane-wave PAW DFT code. That relaxed the cell's atoms again at its volume, to 0.003 eV/Å, and found its force constants by perturbation theory, at 500 eV and Γ. They were interpolated to 4×4×4 wavevectors, with the long-ranged forces of the Born charges. A mode's diffusivity sums its couplings to the others by the heat flux, and we gave that sum's delta function a Gaussian's standard deviation of 1 meV, which is four spacings of the lower half of the modes. The modes have Bose–Einstein statistics, and the structure is frozen at every temperature. Anharmonicity, the long free paths of sound waves, any electrons' heat and a film's interfaces are left out.", "known_error": "It usually reads low, and it failed its check on films. For about 55 bulk oxide glasses at room temperature, it gave a median 0.8 of the measured value, and 0.65 to 1.1 for eight in ten. About a quarter of those were measured as diffusivities, which we multiplied by our own heat capacities. For 19 oxide and nitride films the median was 0.8 too, but that range was 0.5 to 1.6, and it predicted the changes between one laboratory's films no better than assuming none. In–Zn and In–Ga–Zn oxides read 0.45 to 0.75, and no oxide of Hf or Zr could be checked. Other temperatures are nearly unchecked, and the cold values can be much lower still, as Si₃N₄'s was at 100 K.", "at_300_k_w_per_m_k": 0.794, "along_x_y_and_z_at_300_k_w_per_m_k": [0.751, 0.786, 0.845], "by_temperature_w_per_m_k": {"100 K": 0.417, "150 K": 0.568, "200 K": 0.673, "250 K": 0.745, "300 K": 0.794, "400 K": 0.852, "500 K": 0.883, "600 K": 0.901}}, "dielectric_response": {"method": "Perturbation theory in r²SCAN+rVV10 by our DFT code, on a shifted 2×2×2 mesh, with the ions' part from the harmonic modes at Γ. One soft mode can dominate that part in a cell.", "known_error": "These weren't themselves checked against measurements. In 356 oxide cells both constants were a median 2% above those of a method in VASP, whose static constant erred by about 25% against measured oxides. That one was 1.6 to 1.8 times too high for five of nine films with much La or Zr, and only 0.4 to 0.6 of the four highest measured constants, those of Nb₂O₅, SrTa₂O₆, LaLuO₃ and a bismuth borate.", "electronic_dielectric_constant": 4.0, "static_dielectric_constant": 17.8, "mean_born_charges_e": {"Hf": 4.69, "Lu": 3.6, "O": -2.43, "Y": 3.73}}, "notes_on_the_results": {"remarks": ["1 of the 6 melts showed Bragg peaks at first, and ended amorphous only when cooled again, faster."]}, "run_times": ["r²SCAN+rVV10 relaxation, perturbation theory with a field and Allen–Feldman sums in our DFT code (99 atoms): 856 s on 16 vCPUs (AMD EPYC)."]}